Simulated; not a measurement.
{"formula": "AgCrTiS4", "space_group": "P2/m", "property": "magnetic ordering temperature, exchange couplings and magnons", "method": {"name": "r²SCAN fit to collinear orders' energies, with a classical Monte Carlo", "program": "The DFT code and UppASD 6.0.2", "known_error": "On insulators in our tests, it came within a quarter of the measured ordering temperature for 8 of 17, and was mostly too high."}, "notes": ["The couplings are from the energies of collinear orders, with the relaxed crystal held. 18 runs were made, in cells of up to 28 atoms. The k-meshes have 40 to 84 points.", "The magnons are from linear spin-wave theory without anisotropy.", "The Curie–Weiss temperature is much rougher than an ordering temperature, and can have the wrong sign where couplings compete.", "A coupling's neighbours are the number of such pairs that an atom of its first site has, on average.", "With the same couplings, quantum spins S would have mean-field and Curie–Weiss temperatures (S + 1)/S times as large as these classical ones.", "For Cr, Mn, Fe and Ni, r²SCAN's couplings are about 1.2 to 2.2 times too strong (judging by Alaei et al., arXiv:2504.15764). Classical spins order too low, which partly hides that in the temperature.", "The remaining notes are on the crystal's structure and ground state.", "r²SCAN can choose the wrong magnetic order, or give one to a crystal that really has none."], "caution": "The crystal's structure or ground state is in some doubt; see the notes after the results.", "values": {"neel_temperature_K": 59, "mean_field_temperature_K": 83, "curie_weiss_temperature_K": -28, "model_keeps_the_order": true, "magnon_bandwidth_meV": 23, "fastest_magnon_speed_km_per_s": 7.7, "slowest_magnon_speed_km_per_s": 4.3, "mean_spins_with_what_they_induce_μB": {"Cr": 3.0}, "chief_couplings": [{"pair": "Cr–Cr", "distance_Å": 3.48, "neighbours": 2, "spins": "parallel", "J_meV": 5.02}, {"pair": "Cr–Cr", "distance_Å": 5.96, "neighbours": 2, "spins": "opposed", "J_meV": -0.15}, {"pair": "Cr–Cr", "distance_Å": 6.44, "neighbours": 2, "spins": "opposed", "J_meV": -0.36}, {"pair": "Cr–Cr", "distance_Å": 6.9, "neighbours": 4, "spins": "opposed", "J_meV": -2.75}, {"pair": "Cr–Cr", "distance_Å": 6.96, "neighbours": 2, "spins": "parallel", "J_meV": -1.47}, {"pair": "Cr–Cr", "distance_Å": 7.32, "neighbours": 4, "spins": "opposed", "J_meV": -0.59}]}, "structure": {"cell": {"a": 5.958, "b": 3.479, "c": 6.441, "beta": 91.89}, "sites": [["Ag", "1a", 0, 0, 0], ["Cr", "1c", 0, 0, 0.5], ["Ti", "1h", 0.5, 0.5, 0.5], ["S", "2m", 0.3272, 0, 0.2854], ["S", "2n", 0.172, 0.5, 0.713]], "relaxed_in": "r²SCAN", "starting_structure": "a calculated one from the Materials Project"}, "ground_state": {"method": "r²SCAN", "program": "dft", "energy_above_hull_meV_per_atom": 13, "magnetic_order": "antiferromagnetic"}, "notes_on_the_results": {"notes": ["They are fitted to E = −Σ J e·e over pairs of unit vectors, so a positive J favours parallel spins. There are 6 couplings, out to 7.3 Å, which take in those of longer bonds. The fit misses the energies by 0.14 meV per spin, where those energies span 23 meV per spin.", "All of one atom's couplings add up to: Cr +21.5 meV. In such a sum each counts as positive where it favours this order. In the model, parallel spins lie 14 meV per spin above this order, with the structure held.", "In the model this order is stable against every small turn, so no spiral, canting or other order lies lower.", "The remaining notes are on the crystal's structure and ground state.", "Another structure of this formula, one from the Materials Project in space group I2_12_12_1, lies 9 meV per atom below the crystal.", "Calculated moments can open a gap as narrow as this crystal's in one that is really a metal, as r²SCAN's do in TaSe₂, though a real gap may also be wider."]}, "run_times": {"this_property": ["r²SCAN single point, 10 runs (spin-polarised): from 7 s (14 atoms, 84 k-points) to 19 s (28 atoms, 45 k-points) on 16 vCPUs (AMD EPYC), summing to 1.9 min.", "r²SCAN single point, 8 runs (14 atoms, spin-polarised): from 17 s to 34 s (both of those: 72 k-points) on 4 vCPUs, summing to 3.5 min.", "UppASD, classical Heisenberg Monte Carlo temperature scan with the model's ground state and spin waves (2 spins and 16 couplings per cell, supercells of some thousands of spins): 22 s on 16 vCPUs (AMD EPYC).", "Together these used 51 vCPU-minutes."]}}